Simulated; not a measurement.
{"formula": "MgGeO3", "space_group": "R-3", "property": "relaxed structure and formation energy", "method": {"name": "r²SCAN", "program": "dft", "known_error": "On oxides and halides in our tests, it missed measured formation enthalpies by 0.07 eV per atom and volumes by 1% on average. Its competing phases and elements may have used one too. Put on one zero, their energies agreed within 0.13 meV per atom in nine of ten, but about one magnetic run in fifty ended in another state."}, "notes": ["A learned potential took the relaxation's first steps, and DFT finished it. No distortion of lower symmetry was looked for, except any that an order of spins or orbitals brings, so the crystal may be unstable against one.", "The hull is built from a list of measured and predicted phases of these elements, in the same method. Most of those were relaxed by a learned potential and then loosely by DFT, which in a few left the potential's cell as it was.", "The measured crystal that matches it was made under high pressure, and may be only metastable at normal pressure.", "The formation energy is relative to hcp Mg, diamond Ge and O₂ molecules.", "A real form can lie above another if it is made at high pressure or temperature. DFT can also misrank two forms, as r²SCAN puts rutile above anatase, and hcp Co above bcc.", "The gap in r²SCAN is typically 20 to 30% too narrow, by our tests."], "structure": {"cell": {"a": 4.943, "c": 13.749}, "sites": [["Mg", "6c", 0, 0, 0.1415], ["Ge", "6c", 0, 0, 0.3463], ["O", "18f", 0.0175, 0.3759, 0.9227]], "relaxed_in": "r²SCAN", "before_relaxation": {"source": "a measured one from the Crystallography Open Database", "space_group": "R-3", "cell": {"a": 4.938, "c": 13.743}, "sites": [["Mg", "6c", 0, 0, 0.141], ["Ge", "6c", 0, 0, 0.3464], ["O", "18f", 0.0163, 0.377, 0.9231]]}}, "values": {"formation_energy_eV_per_atom": -2.342, "energy_above_hull_meV_per_atom": 9, "cohesive_energy_eV_per_atom": 5.16, "band_gap_eV": 4.86, "gap_is_direct": false, "least_direct_gap_eV": 4.99, "density_g_per_cm3": 4.96, "volume_Å3_per_atom": 9.7, "magnetic_order": "none", "dimensions_of_bonding": 3, "is_polar": false, "nearest_neighbours_Å": {"Ge–O": 1.86, "Mg–O": 2.02}, "neighbours": {"Mg": "6 O (3 at 2.02 and 3 at 2.18 Å) [MgO₆ octahedron, angles 73 to 102°]", "Ge": "6 O (3 at 1.86 and 3 at 1.95 Å) [GeO₆ octahedron, angles 82 to 99°]", "O": "2 Ge at 1.86 and 1.95 Å and 2 Mg at 2.02 and 2.18 Å"}, "shortest_distances_of_other_pairs_Å": {"Mg–Ge": 2.82, "Ge–Ge": 2.88, "Mg–Mg": 2.94}, "lowest_mixture_of_other_formulas": [{"formula": "Mg2GeO4", "space_group": "Fd-3m", "share_of_atoms": 0.7, "formation_energy_eV_per_atom": -2.568, "structure_is_from": "the Materials Project"}, {"formula": "GeO2", "space_group": "P4_2/mnm", "share_of_atoms": 0.3, "formation_energy_eV_per_atom": -1.818, "structure_is_from": "the Materials Project"}], "energy_above_that_mixture_meV_per_atom": 0}, "measured": ["Measured at an unlisted temperature: a = 4.938 Å and c = 13.743 Å (Yamanaka, American Mineralogist, 2005; COD 9003753). That crystal was made under high pressure. The relaxed volume is 0.2% larger. In the measured cell, the relaxed fractional coordinates put every atom within 0.02 Å of its measured place.", "The measured bulk modulus is 187 GPa (quoted by Hunt et al., American Mineralogist, 2021).", "The measured highest zone-centre phonon that isn't an LO mode is 722 cm⁻¹, by Raman and infrared spectroscopy, on a polycrystal (Ross and Navrotsky, American Mineralogist, 1988).", "Measured: density 4.97 g/cm³ (ilmenite).", "Measured on MgGeO3 (phase not stated): formation enthalpy -1208.3 kJ/mol (298 K).", "Measured on MgGeO3 (Pbca): optical gap 5.68 eV (polycrystal, 295 K, diffuse reflectance).", "Measured: volume 9.67 Å³/atom (diffraction)."], "notes_on_the_results": {"notes": ["Through its 6 O, Mg shares a face with 1 Ge, edges with 3 Mg, and corners with 9 Ge. Through its 6 O, Ge shares a face with 1 Mg, edges with 3 Ge, and corners with 9 Mg.", "The crystal lies 9 meV per atom above another structure of this formula, a measured one (COD 9000963) in space group C2/c. That structure has a formation energy of −2.351 eV per atom and 10.9 Å³ per atom, and is listed with 20 atoms in its primitive cell. On its own mesh of k-points, that structure's gap is 3.5 eV in r²SCAN.", "The relaxed crystal is itself among the listed phases, one from the Materials Project, and the Materials Project or the COD lists a sample in its space group.", "No moments survive from a start with parallel spins.", "The band gap is indirect, from a point near k = (0.15, 0.14, 0.02) to Γ. The least direct gap lies at Γ. Here k is in the reciprocal axes of the conventional cell."]}, "run_times": {"relaxation_and_ground_state": ["r²SCAN single point, 2 runs (10 atoms): 14 s (100 k-points, spin-polarised) and 19 s (432 k-points) on 4 vCPUs (AMD EPYC 7R43).", "r²SCAN relaxation (10 atoms, 100 k-points, 5 steps): 5 s on 4 vCPUs (Intel Xeon 6975P-C).", "r²SCAN single point with band energies, 2 runs (10 atoms, 100 k-points): 4 s (bands at 22 k-points) and 6 s (bands at 139 k-points) on 4 vCPUs.", "Together these used 3.2 vCPU-minutes."]}}